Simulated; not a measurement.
{"formula": "Zr2Ir2Sn", "space_group": "P4/mbm", "property": "orbital make-up of the electronic states", "method": {"name": "r²SCAN, with Löwdin's projections of the states", "program": "our DFT code", "known_error": "In our tests on 61 crystals, our DFT code and VASP agreed within 0.05 eV on a centre and 1 point on a share nine times in ten, but another choice of orbitals often changes a share by 10 to 60% of itself, and typically moves a centre by 0.1 eV, or by 0.3 for an early metal's d and 0.7 for a metal's p."}, "notes": ["Our DFT code projects the states on free atoms' orbitals, made orthogonal by Löwdin's method, and our own script averages over energy, so counts and shares are approximate.", "A shell's centre is the mean energy of the middle 80% of its filled states, over all its element's atoms, and its marks are the means around their 10% and 90% points. Its count includes its share of the bonds, so a formally empty shell has one too.", "Energies are from the Fermi level, and states are counted down to −12 eV, or −17 for Zr 4d, Sn 5s and Sn 5p. A shell may have gaps between its marks, so its centre is a mean and needn't be a level. Weight in a distant band can pull a mark far out, and the centre too.", "Densities of states are of both spins, and are converged to about 5%, except beside narrow peaks and in dips. Those at the Fermi level are averaged over about 0.1 eV, so beside a steep edge they take in its tail.", "The rest of the states lies in shells that aren't named, such as most elements' outer s, or in no orbital, as between the atoms. Most metals' empty p shells aren't projected on, so their neighbours' counts and shares take in part of that weight.", "These states are calculated without spin–orbit coupling, which would split Ir 5d and Sn 5p."], "structure": {"cell": {"a": 7.717, "c": 3.19}, "sites": [["Zr", "4g", 0.1637, 0.6637, 0], ["Ir", "4h", 0.3689, 0.8689, 0.5], ["Sn", "2b", 0, 0, 0.5]], "relaxed_in": "r²SCAN", "starting_structure": "a calculated one from the Alexandria database"}, "values": {"filled_shells": {"Zr 4d": {"electrons_per_atom": 3.0, "centre_eV": -2.89, "lower_mark_eV": -5.3, "upper_mark_eV": -0.6}, "Ir 5d": {"electrons_per_atom": 8.0, "centre_eV": -2.95, "lower_mark_eV": -4.6, "upper_mark_eV": -1.4}, "Sn 5s": {"electrons_per_atom": 1.4, "centre_eV": -7.84, "lower_mark_eV": -9.6, "upper_mark_eV": -2.5}, "Sn 5p": {"electrons_per_atom": 2.8, "centre_eV": -3.37, "lower_mark_eV": -6.3, "upper_mark_eV": -0.7}}, "states_at_the_fermi_level_per_eV_per_atom": 0.21, "mean_states_per_eV_per_atom_in_ranges_from_the_fermi_level": {"−1.5 to 0 eV": 0.61, "−0.3 to 0 eV": 0.39, "0 to 0.3 eV": 0.23, "0 to 1.5 eV": 0.45}, "shares_at_the_fermi_level_percent": {"Zr 4d": 45, "Ir 5d": 26, "Sn 5p": 14, "Sn 5s": 3, "the rest": 12}, "states_at_the_fermi_level_per_eV_per_atom_of_its_element": {"Zr 4d": 0.23, "Ir 5d": 0.14, "Sn 5s": 0.031, "Sn 5p": 0.14}}, "ground_state": {"method": "r²SCAN", "program": "our DFT code", "energy_above_hull_meV_per_atom": 62, "magnetic_order": "none"}, "notes_on_the_results": {"notes": ["Within 1.5 eV of the Fermi level the density of states, per eV and atom and averaged over about 0.1 eV, is highest (0.95) at −0.95 eV. It stays above half of that from −1.33 to −0.18 eV. Within 1.5 eV of the Fermi level it is lowest (0.18) at +0.05 eV."]}, "run_times": {"this_property": ["Our DFT code, r²SCAN single point with density of states (10 atoms, 275 k-points, 1,701-point k-mesh for the density of states): 16 s on 16 vCPUs (AMD EPYC)."]}}